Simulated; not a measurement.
{"formula": "InTe", "space_group": "Fm-3m", "property": "relaxed structure and ground state", "method": {"name": "revPBE", "program": "dft", "in_general": "The crystal is relaxed with density functional theory in a plane-wave PAW code, using revPBE, a GGA functional, with spin. DFT starts from a learned potential's guess (PET-MAD or PET-OMat) where that lies near the starting structure, and from the starting structure too where the guess goes far. A few collinear magnetic orders are tried wherever a moment survives, and the relaxation keeps the starting symmetry unless such an order lowers it. All this is at 0 K, for perfectly ordered crystals, without zero-point energy, spin–orbit coupling, a Hubbard U or long-range dispersion forces."}, "values": {"volume_Å3_per_atom": 31.99, "density_g_per_cm3": 6.29, "formation_energy_eV_per_atom": -0.291, "band_gap_eV": 0.0, "magnetic_order": "none"}, "structure": {"cell": {"a": 6.349}, "sites": [["In", "4a", 0, 0, 0], ["Te", "4b", 0.5, 0.5, 0.5]], "relaxed_in": "revPBE", "starting_structure": "a measured one from the Crystallography Open Database", "before_relaxation": {"space_group": "Fm-3m", "cell": {"a": 6.16}, "sites": [["In", "4a", 0, 0, 0], ["Te", "4b", 0.5, 0.5, 0.5]]}}, "measured": ["Measured at an unlisted temperature: a = 6.160 Å (Science 147, 1569, 1965; COD 1539306). That crystal was made under high pressure. The relaxed volume is 9.5% larger."], "notes_on_the_results": {"notes": ["Relaxed InTe: space group Fm-3m, 2 atoms in the primitive cell, 31.99 Å³ per atom, 6.29 g/cm³", "Neighbours: In has 6 Te at 3.17 Å [InTe₆ octahedron]. Te has 6 In at 3.17 Å.", "Formation energy: −0.291 eV per atom, from tetragonal In (space group I4/mmm) and trigonal Te (space group P3_121).", "Magnetism: no moments survive from a start with parallel spins. The first, coarse run had moments, which died in the relaxation.", "Band gap (revPBE): none, so it is a metal. The density of states at the Fermi level, averaged over about 0.1 eV, is 0.52 per eV per atom."]}, "run_times": {"this_calculation": ["revPBE single point, 3 runs (2 atoms): from 3 s (5×5×5 k-mesh, spin-polarised) to 3 s (1,024 k-points, light settings) on 4 vCPUs (AMD EPYC), summing to 9 s.", "revPBE relaxation, 3 runs (2 atoms): from 6 s to 11 s (both of those: 12×12×12 k-mesh, spin-polarised, 5 steps) on 4 vCPUs (AMD EPYC), summing to 24 s.", "revPBE single point with band energies (2 atoms, 9×9×9 k-mesh, bands at 132 k-points): 4 s on 4 vCPUs (AMD EPYC).", "Together these used 2.5 vCPU-minutes."]}}